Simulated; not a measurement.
{"series": "interstitial H beside site 64 in a stack of SiO₂ on Si(001) (model 3), and in stacks of the same bonding, by the channel's share of Ge", "what_changes": "the channel's share of Ge", "about": "These values are gathered from the members' own records, and the series may have further members that aren't given here. A pair of members is compared in the methods that have both. The methods disagree on it if two put it in opposite orders, each by more than any stated margin, and it's otherwise too close to tell if one is within that margin. Signs are counted likewise. A percentage is null where the mean size is within the margin. Agreement between methods doesn't show that they're right.", "quantities": [{"quantity": "the formation energy of charge +1, in eV, with atoms exchanged with their elements and the Fermi level at the valence edge that each member names", "methods_and_checks": [{"for": ["0%: interstitial H, 8.3 Å into the Si from interface 1, Si(001) under SiO₂ (started beside Si64), from the valence edge of Si"], "about": "Plane-wave PAW DFT, with waves that fade out about a cutoff of 510 eV and end at 561, the one k-point (¼, ¼, ¼) and 0.01 eV of Gaussian smearing. The meta-GGA r²SCAN and the screened hybrid HSE06 each relaxed all the atoms, at a fixed lattice. Each cell is a periodic stack of 200 to 350 atoms or so, and a charge's images are corrected for in a model of layered dielectrics. Each charge has the lowest form that a search found near that site with the charge kept at the defect. Where a level lies outside the stack's gap, one of its charges is only metastable, and may lie several eV over a form that gives its carrier to the bands. A layer's band edges are calculated apart, in the same functional on a k-mesh, and lined up by the potential at its inner atoms. They are the bulk material's, and lack a thin layer's confinement, though a monolayer's are those of the lone sheet. A crystal's have r²SCAN's shift from spin–orbit coupling, which nothing else has, and a glass's lie in the tails of its bands. Against 10 measured levels of dangling bonds at Si and SiC under SiO₂, HSE06 was 0.58 eV off on average (28% of the gap). That failed our check, as it did no better between like cases than predicting no change. On Si its +1/0 levels were on average 0.31 eV too low (28%), and its 0/−1 levels 0.13 eV too high (12%). On SiC those of a C adatom over a second-layer C, which may not be the measured centre, were 2.01 eV too high (62%). Against 46 measured levels of main-group defects in bulk crystals, placed in the middle of such stacks' channels, HSE06 gave a value for 43, and was 0.13 eV off on average (7% of the gap). That missed our marks, but beat predicting no change between like cases. Against 24 measured levels of transition metals placed likewise, HSE06 was 0.18 eV off on average (13% of the gap). That passed our check. Against 9 measured levels in insulators, which are less surely assigned, HSE06 gave a value for 7, and was 0.54 eV off on average (8% of the insulator's calculated gap), mostly too low. That missed our marks, but beat predicting no change between like cases. Against 36 measured valence offsets at insulators, HSE06 was 0.73 eV off on average (36% of their size), mostly too low. That missed our marks, but beat predicting no change between like cases. HSE06's isotropic hyperfine couplings were a median of 22% from 9 measured ones. That missed our marks, but beat predicting no change between like cases. On SiO₂ on Si(001) (model 3): The disorder of so small a cell leaves a built-in field of about 0.5 V/nm in the film, in HSE06, which shifts its levels with depth."}, {"for": ["25%: interstitial H, 8.1 Å into the Si₀.₇₅Ge₀.₂₅ from interface 1, strained Si₀.₇₅Ge₀.₂₅(001) under SiO₂ (started beside Si64), from the valence edge of Si₀.₇₅Ge₀.₂₅"], "about": "Plane-wave PAW DFT, with waves that fade out about a cutoff of 510 eV and end at 561, the one k-point (¼, ¼, ¼) and 0.01 eV of Gaussian smearing. The meta-GGA r²SCAN and the screened hybrid HSE06 each relaxed all the atoms, at a fixed lattice. Each cell is a periodic stack of 200 to 350 atoms or so, and a charge's images are corrected for in a model of layered dielectrics. Each charge has the lowest form that a search found near that site with the charge kept at the defect. Where a level lies outside the stack's gap, one of its charges is only metastable, and may lie several eV over a form that gives its carrier to the bands. A layer's band edges are calculated apart, in the same functional on a k-mesh, and lined up by the potential at its inner atoms. They are the bulk material's, and lack a thin layer's confinement, though a monolayer's are those of the lone sheet. A crystal's have r²SCAN's shift from spin–orbit coupling, which nothing else has, and a glass's lie in the tails of its bands. Against 10 measured levels of dangling bonds at Si and SiC under SiO₂, HSE06 was 0.58 eV off on average (28% of the gap). That failed our check, as it did no better between like cases than predicting no change. On Si its +1/0 levels were on average 0.31 eV too low (28%), and its 0/−1 levels 0.13 eV too high (12%). On SiC those of a C adatom over a second-layer C, which may not be the measured centre, were 2.01 eV too high (62%). Against 46 measured levels of main-group defects in bulk crystals, placed in the middle of such stacks' channels, HSE06 gave a value for 43, and was 0.13 eV off on average (7% of the gap). That missed our marks, but beat predicting no change between like cases. Against 24 measured levels of transition metals placed likewise, HSE06 was 0.18 eV off on average (13% of the gap). That passed our check. Against 9 measured levels in insulators, which are less surely assigned, HSE06 gave a value for 7, and was 0.54 eV off on average (8% of the insulator's calculated gap), mostly too low. That missed our marks, but beat predicting no change between like cases. Against 36 measured valence offsets at insulators, HSE06 was 0.73 eV off on average (36% of their size), mostly too low. That missed our marks, but beat predicting no change between like cases. HSE06's isotropic hyperfine couplings were a median of 22% from 9 measured ones. That missed our marks, but beat predicting no change between like cases. On SiO₂ on strained Si₀.₇₅Ge₀.₂₅(001): The disorder of so small a cell leaves a built-in field of about 0.5 V/nm in the film, in HSE06, which shifts its levels with depth. The alloy's order has two planes of pure Si and two of half Ge in turn, which a trend with depth will follow. The three planes beside interface 2 have no Ge."}, {"for": ["50%: interstitial H, 8.3 Å into the Si₀.₅Ge₀.₅ from interface 1, strained Si₀.₅Ge₀.₅(001) under SiO₂ (started beside Si64), from the valence edge of Si₀.₅Ge₀.₅"], "about": "Plane-wave PAW DFT, with waves that fade out about a cutoff of 510 eV and end at 561, the one k-point (¼, ¼, ¼) and 0.01 eV of Gaussian smearing. The meta-GGA r²SCAN and the screened hybrid HSE06 each relaxed all the atoms, at a fixed lattice. Each cell is a periodic stack of 200 to 350 atoms or so, and a charge's images are corrected for in a model of layered dielectrics. Each charge has the lowest form that a search found near that site with the charge kept at the defect. Where a level lies outside the stack's gap, one of its charges is only metastable, and may lie several eV over a form that gives its carrier to the bands. A layer's band edges are calculated apart, in the same functional on a k-mesh, and lined up by the potential at its inner atoms. They are the bulk material's, and lack a thin layer's confinement, though a monolayer's are those of the lone sheet. A crystal's have r²SCAN's shift from spin–orbit coupling, which nothing else has, and a glass's lie in the tails of its bands. Against 10 measured levels of dangling bonds at Si and SiC under SiO₂, HSE06 was 0.58 eV off on average (28% of the gap). That failed our check, as it did no better between like cases than predicting no change. On Si its +1/0 levels were on average 0.31 eV too low (28%), and its 0/−1 levels 0.13 eV too high (12%). On SiC those of a C adatom over a second-layer C, which may not be the measured centre, were 2.01 eV too high (62%). Against 46 measured levels of main-group defects in bulk crystals, placed in the middle of such stacks' channels, HSE06 gave a value for 43, and was 0.13 eV off on average (7% of the gap). That missed our marks, but beat predicting no change between like cases. Against 24 measured levels of transition metals placed likewise, HSE06 was 0.18 eV off on average (13% of the gap). That passed our check. Against 9 measured levels in insulators, which are less surely assigned, HSE06 gave a value for 7, and was 0.54 eV off on average (8% of the insulator's calculated gap), mostly too low. That missed our marks, but beat predicting no change between like cases. Against 36 measured valence offsets at insulators, HSE06 was 0.73 eV off on average (36% of their size), mostly too low. That missed our marks, but beat predicting no change between like cases. HSE06's isotropic hyperfine couplings were a median of 22% from 9 measured ones. That missed our marks, but beat predicting no change between like cases. On SiO₂ on strained Si₀.₅Ge₀.₅(001): The disorder of so small a cell leaves a built-in field of about 0.5 V/nm in the film, in HSE06, which shifts its levels with depth."}], "members": [{"member": "0%: interstitial H, 8.3 Å into the Si from interface 1, Si(001) under SiO₂ (started beside Si64), from the valence edge of Si", "HSE06": 0.88, "HISS": 0.71, "r²SCAN": 1.07}, {"member": "25%: interstitial H, 8.1 Å into the Si₀.₇₅Ge₀.₂₅ from interface 1, strained Si₀.₇₅Ge₀.₂₅(001) under SiO₂ (started beside Si64), from the valence edge of Si₀.₇₅Ge₀.₂₅", "note": "In charge +1 and 0 the atoms ended in different forms in HSE06 and r²SCAN, so part of their difference is one of structure.", "HSE06": 1.1, "HISS": 0.96, "r²SCAN": 1.29}, {"member": "50%: interstitial H, 8.3 Å into the Si₀.₅Ge₀.₅ from interface 1, strained Si₀.₅Ge₀.₅(001) under SiO₂ (started beside Si64), from the valence edge of Si₀.₅Ge₀.₅", "note": "In charge +1 the atoms ended in different forms in HSE06 and r²SCAN, so part of their difference is one of structure.", "HSE06": 1.33, "HISS": 1.2, "r²SCAN": 1.49}], "agreement": {"margin": 0.05, "all methods": {"on_each_member's_sign": {"agree": 3, "disagree": 0}, "on_each_pair's_order": {"agree": 3, "disagree": 0}}, "HISS against HSE06": {"on_each_member's_sign": {"agree": 3, "disagree": 0}, "on_each_pair's_order": {"agree": 3, "disagree": 0}, "mean_difference": -0.147, "mean_absolute_difference_as_percent_of_the_mean_size": 13.3, "mean_absolute_difference_in_changes_between_members_as_percent_of_their_mean_size": 8.9}, "r²SCAN against HSE06": {"on_each_member's_sign": {"agree": 3, "disagree": 0}, "on_each_pair's_order": {"agree": 3, "disagree": 0}, "mean_difference": 0.18, "mean_absolute_difference_as_percent_of_the_mean_size": 16.3, "mean_absolute_difference_in_changes_between_members_as_percent_of_their_mean_size": 6.7}}}, {"quantity": "the formation energy of charge 0, in eV, with atoms exchanged with their elements", "methods_and_checks": [{"for": ["0%: interstitial H, 8.3 Å into the Si from interface 1, Si(001) under SiO₂ (started beside Si64), from the valence edge of Si"], "about": "Plane-wave PAW DFT, with waves that fade out about a cutoff of 510 eV and end at 561, the one k-point (¼, ¼, ¼) and 0.01 eV of Gaussian smearing. The meta-GGA r²SCAN and the screened hybrid HSE06 each relaxed all the atoms, at a fixed lattice. Each cell is a periodic stack of 200 to 350 atoms or so, and a charge's images are corrected for in a model of layered dielectrics. Each charge has the lowest form that a search found near that site with the charge kept at the defect. Where a level lies outside the stack's gap, one of its charges is only metastable, and may lie several eV over a form that gives its carrier to the bands. A layer's band edges are calculated apart, in the same functional on a k-mesh, and lined up by the potential at its inner atoms. They are the bulk material's, and lack a thin layer's confinement, though a monolayer's are those of the lone sheet. A crystal's have r²SCAN's shift from spin–orbit coupling, which nothing else has, and a glass's lie in the tails of its bands. Against 10 measured levels of dangling bonds at Si and SiC under SiO₂, HSE06 was 0.58 eV off on average (28% of the gap). That failed our check, as it did no better between like cases than predicting no change. On Si its +1/0 levels were on average 0.31 eV too low (28%), and its 0/−1 levels 0.13 eV too high (12%). On SiC those of a C adatom over a second-layer C, which may not be the measured centre, were 2.01 eV too high (62%). Against 46 measured levels of main-group defects in bulk crystals, placed in the middle of such stacks' channels, HSE06 gave a value for 43, and was 0.13 eV off on average (7% of the gap). That missed our marks, but beat predicting no change between like cases. Against 24 measured levels of transition metals placed likewise, HSE06 was 0.18 eV off on average (13% of the gap). That passed our check. Against 9 measured levels in insulators, which are less surely assigned, HSE06 gave a value for 7, and was 0.54 eV off on average (8% of the insulator's calculated gap), mostly too low. That missed our marks, but beat predicting no change between like cases. Against 36 measured valence offsets at insulators, HSE06 was 0.73 eV off on average (36% of their size), mostly too low. That missed our marks, but beat predicting no change between like cases. HSE06's isotropic hyperfine couplings were a median of 22% from 9 measured ones. That missed our marks, but beat predicting no change between like cases. On SiO₂ on Si(001) (model 3): The disorder of so small a cell leaves a built-in field of about 0.5 V/nm in the film, in HSE06, which shifts its levels with depth."}, {"for": ["25%: interstitial H, 8.3 Å into the Si₀.₇₅Ge₀.₂₅ from interface 1, strained Si₀.₇₅Ge₀.₂₅(001) under SiO₂ (started beside Si64), from the valence edge of Si₀.₇₅Ge₀.₂₅"], "about": "Plane-wave PAW DFT, with waves that fade out about a cutoff of 510 eV and end at 561, the one k-point (¼, ¼, ¼) and 0.01 eV of Gaussian smearing. The meta-GGA r²SCAN and the screened hybrid HSE06 each relaxed all the atoms, at a fixed lattice. Each cell is a periodic stack of 200 to 350 atoms or so, and a charge's images are corrected for in a model of layered dielectrics. Each charge has the lowest form that a search found near that site with the charge kept at the defect. Where a level lies outside the stack's gap, one of its charges is only metastable, and may lie several eV over a form that gives its carrier to the bands. A layer's band edges are calculated apart, in the same functional on a k-mesh, and lined up by the potential at its inner atoms. They are the bulk material's, and lack a thin layer's confinement, though a monolayer's are those of the lone sheet. A crystal's have r²SCAN's shift from spin–orbit coupling, which nothing else has, and a glass's lie in the tails of its bands. Against 10 measured levels of dangling bonds at Si and SiC under SiO₂, HSE06 was 0.58 eV off on average (28% of the gap). That failed our check, as it did no better between like cases than predicting no change. On Si its +1/0 levels were on average 0.31 eV too low (28%), and its 0/−1 levels 0.13 eV too high (12%). On SiC those of a C adatom over a second-layer C, which may not be the measured centre, were 2.01 eV too high (62%). Against 46 measured levels of main-group defects in bulk crystals, placed in the middle of such stacks' channels, HSE06 gave a value for 43, and was 0.13 eV off on average (7% of the gap). That missed our marks, but beat predicting no change between like cases. Against 24 measured levels of transition metals placed likewise, HSE06 was 0.18 eV off on average (13% of the gap). That passed our check. Against 9 measured levels in insulators, which are less surely assigned, HSE06 gave a value for 7, and was 0.54 eV off on average (8% of the insulator's calculated gap), mostly too low. That missed our marks, but beat predicting no change between like cases. Against 36 measured valence offsets at insulators, HSE06 was 0.73 eV off on average (36% of their size), mostly too low. That missed our marks, but beat predicting no change between like cases. HSE06's isotropic hyperfine couplings were a median of 22% from 9 measured ones. That missed our marks, but beat predicting no change between like cases. On SiO₂ on strained Si₀.₇₅Ge₀.₂₅(001): The disorder of so small a cell leaves a built-in field of about 0.5 V/nm in the film, in HSE06, which shifts its levels with depth. The alloy's order has two planes of pure Si and two of half Ge in turn, which a trend with depth will follow. The three planes beside interface 2 have no Ge."}, {"for": ["50%: interstitial H, 8.4 Å into the Si₀.₅Ge₀.₅ from interface 1, strained Si₀.₅Ge₀.₅(001) under SiO₂ (started beside Si64), from the valence edge of Si₀.₅Ge₀.₅"], "about": "Plane-wave PAW DFT, with waves that fade out about a cutoff of 510 eV and end at 561, the one k-point (¼, ¼, ¼) and 0.01 eV of Gaussian smearing. The meta-GGA r²SCAN and the screened hybrid HSE06 each relaxed all the atoms, at a fixed lattice. Each cell is a periodic stack of 200 to 350 atoms or so, and a charge's images are corrected for in a model of layered dielectrics. Each charge has the lowest form that a search found near that site with the charge kept at the defect. Where a level lies outside the stack's gap, one of its charges is only metastable, and may lie several eV over a form that gives its carrier to the bands. A layer's band edges are calculated apart, in the same functional on a k-mesh, and lined up by the potential at its inner atoms. They are the bulk material's, and lack a thin layer's confinement, though a monolayer's are those of the lone sheet. A crystal's have r²SCAN's shift from spin–orbit coupling, which nothing else has, and a glass's lie in the tails of its bands. Against 10 measured levels of dangling bonds at Si and SiC under SiO₂, HSE06 was 0.58 eV off on average (28% of the gap). That failed our check, as it did no better between like cases than predicting no change. On Si its +1/0 levels were on average 0.31 eV too low (28%), and its 0/−1 levels 0.13 eV too high (12%). On SiC those of a C adatom over a second-layer C, which may not be the measured centre, were 2.01 eV too high (62%). Against 46 measured levels of main-group defects in bulk crystals, placed in the middle of such stacks' channels, HSE06 gave a value for 43, and was 0.13 eV off on average (7% of the gap). That missed our marks, but beat predicting no change between like cases. Against 24 measured levels of transition metals placed likewise, HSE06 was 0.18 eV off on average (13% of the gap). That passed our check. Against 9 measured levels in insulators, which are less surely assigned, HSE06 gave a value for 7, and was 0.54 eV off on average (8% of the insulator's calculated gap), mostly too low. That missed our marks, but beat predicting no change between like cases. Against 36 measured valence offsets at insulators, HSE06 was 0.73 eV off on average (36% of their size), mostly too low. That missed our marks, but beat predicting no change between like cases. HSE06's isotropic hyperfine couplings were a median of 22% from 9 measured ones. That missed our marks, but beat predicting no change between like cases. On SiO₂ on strained Si₀.₅Ge₀.₅(001): The disorder of so small a cell leaves a built-in field of about 0.5 V/nm in the film, in HSE06, which shifts its levels with depth."}], "members": [{"member": "0%: interstitial H, 8.3 Å into the Si from interface 1, Si(001) under SiO₂ (started beside Si64), from the valence edge of Si", "HSE06": 1.75, "HISS": 1.84, "r²SCAN": 1.64}, {"member": "25%: interstitial H, 8.3 Å into the Si₀.₇₅Ge₀.₂₅ from interface 1, strained Si₀.₇₅Ge₀.₂₅(001) under SiO₂ (started beside Si64), from the valence edge of Si₀.₇₅Ge₀.₂₅", "note": "In charge +1 and 0 the atoms ended in different forms in HSE06 and r²SCAN, so part of their difference is one of structure.", "HSE06": 1.77, "HISS": 1.86, "r²SCAN": 1.74}, {"member": "50%: interstitial H, 8.4 Å into the Si₀.₅Ge₀.₅ from interface 1, strained Si₀.₅Ge₀.₅(001) under SiO₂ (started beside Si64), from the valence edge of Si₀.₅Ge₀.₅", "note": "In charge +1 the atoms ended in different forms in HSE06 and r²SCAN, so part of their difference is one of structure.", "HSE06": 1.85, "HISS": 1.94, "r²SCAN": 1.74}], "agreement": {"margin": 0.05, "all methods": {"on_each_member's_sign": {"agree": 3, "disagree": 0}, "on_each_pair's_order": {"agree": 1, "disagree": 0, "too_close_to_tell": 2}}, "HISS against HSE06": {"on_each_member's_sign": {"agree": 3, "disagree": 0}, "on_each_pair's_order": {"agree": 2, "disagree": 0, "too_close_to_tell": 1}, "mean_difference": 0.09, "mean_absolute_difference_as_percent_of_the_mean_size": 5.0, "mean_absolute_difference_in_changes_between_members_as_percent_of_their_mean_size": 0.0}, "r²SCAN against HSE06": {"on_each_member's_sign": {"agree": 3, "disagree": 0}, "on_each_pair's_order": {"agree": 1, "disagree": 0, "too_close_to_tell": 2}, "mean_difference": -0.0833, "mean_absolute_difference_as_percent_of_the_mean_size": 4.7, "mean_absolute_difference_in_changes_between_members_as_percent_of_their_mean_size": 80.0}}}, {"quantity": "the formation energy of charge −1, in eV, with atoms exchanged with their elements and the Fermi level at the valence edge that each member names", "methods_and_checks": [{"for": ["0%: interstitial H, 8.9 Å into the Si from interface 2, Si(001) under SiO₂ (started beside Si64), from the valence edge of Si"], "about": "Plane-wave PAW DFT, with waves that fade out about a cutoff of 510 eV and end at 561, the one k-point (¼, ¼, ¼) and 0.01 eV of Gaussian smearing. The meta-GGA r²SCAN and the screened hybrid HSE06 each relaxed all the atoms, at a fixed lattice. Each cell is a periodic stack of 200 to 350 atoms or so, and a charge's images are corrected for in a model of layered dielectrics. Each charge has the lowest form that a search found near that site with the charge kept at the defect. Where a level lies outside the stack's gap, one of its charges is only metastable, and may lie several eV over a form that gives its carrier to the bands. A layer's band edges are calculated apart, in the same functional on a k-mesh, and lined up by the potential at its inner atoms. They are the bulk material's, and lack a thin layer's confinement, though a monolayer's are those of the lone sheet. A crystal's have r²SCAN's shift from spin–orbit coupling, which nothing else has, and a glass's lie in the tails of its bands. Against 10 measured levels of dangling bonds at Si and SiC under SiO₂, HSE06 was 0.58 eV off on average (28% of the gap). That failed our check, as it did no better between like cases than predicting no change. On Si its +1/0 levels were on average 0.31 eV too low (28%), and its 0/−1 levels 0.13 eV too high (12%). On SiC those of a C adatom over a second-layer C, which may not be the measured centre, were 2.01 eV too high (62%). Against 46 measured levels of main-group defects in bulk crystals, placed in the middle of such stacks' channels, HSE06 gave a value for 43, and was 0.13 eV off on average (7% of the gap). That missed our marks, but beat predicting no change between like cases. Against 24 measured levels of transition metals placed likewise, HSE06 was 0.18 eV off on average (13% of the gap). That passed our check. Against 9 measured levels in insulators, which are less surely assigned, HSE06 gave a value for 7, and was 0.54 eV off on average (8% of the insulator's calculated gap), mostly too low. That missed our marks, but beat predicting no change between like cases. Against 36 measured valence offsets at insulators, HSE06 was 0.73 eV off on average (36% of their size), mostly too low. That missed our marks, but beat predicting no change between like cases. HSE06's isotropic hyperfine couplings were a median of 22% from 9 measured ones. That missed our marks, but beat predicting no change between like cases. On SiO₂ on Si(001) (model 3): The disorder of so small a cell leaves a built-in field of about 0.5 V/nm in the film, in HSE06, which shifts its levels with depth."}, {"for": ["25%: interstitial H, 8.9 Å into the Si₀.₇₅Ge₀.₂₅ from interface 2, strained Si₀.₇₅Ge₀.₂₅(001) under SiO₂ (started beside Si64), from the valence edge of Si₀.₇₅Ge₀.₂₅"], "about": "Plane-wave PAW DFT, with waves that fade out about a cutoff of 510 eV and end at 561, the one k-point (¼, ¼, ¼) and 0.01 eV of Gaussian smearing. The meta-GGA r²SCAN and the screened hybrid HSE06 each relaxed all the atoms, at a fixed lattice. Each cell is a periodic stack of 200 to 350 atoms or so, and a charge's images are corrected for in a model of layered dielectrics. Each charge has the lowest form that a search found near that site with the charge kept at the defect. Where a level lies outside the stack's gap, one of its charges is only metastable, and may lie several eV over a form that gives its carrier to the bands. A layer's band edges are calculated apart, in the same functional on a k-mesh, and lined up by the potential at its inner atoms. They are the bulk material's, and lack a thin layer's confinement, though a monolayer's are those of the lone sheet. A crystal's have r²SCAN's shift from spin–orbit coupling, which nothing else has, and a glass's lie in the tails of its bands. Against 10 measured levels of dangling bonds at Si and SiC under SiO₂, HSE06 was 0.58 eV off on average (28% of the gap). That failed our check, as it did no better between like cases than predicting no change. On Si its +1/0 levels were on average 0.31 eV too low (28%), and its 0/−1 levels 0.13 eV too high (12%). On SiC those of a C adatom over a second-layer C, which may not be the measured centre, were 2.01 eV too high (62%). Against 46 measured levels of main-group defects in bulk crystals, placed in the middle of such stacks' channels, HSE06 gave a value for 43, and was 0.13 eV off on average (7% of the gap). That missed our marks, but beat predicting no change between like cases. Against 24 measured levels of transition metals placed likewise, HSE06 was 0.18 eV off on average (13% of the gap). That passed our check. Against 9 measured levels in insulators, which are less surely assigned, HSE06 gave a value for 7, and was 0.54 eV off on average (8% of the insulator's calculated gap), mostly too low. That missed our marks, but beat predicting no change between like cases. Against 36 measured valence offsets at insulators, HSE06 was 0.73 eV off on average (36% of their size), mostly too low. That missed our marks, but beat predicting no change between like cases. HSE06's isotropic hyperfine couplings were a median of 22% from 9 measured ones. That missed our marks, but beat predicting no change between like cases. On SiO₂ on strained Si₀.₇₅Ge₀.₂₅(001): The disorder of so small a cell leaves a built-in field of about 0.5 V/nm in the film, in HSE06, which shifts its levels with depth. The alloy's order has two planes of pure Si and two of half Ge in turn, which a trend with depth will follow. The three planes beside interface 2 have no Ge."}, {"for": ["50%: interstitial H, 7.9 Å into the Si₀.₅Ge₀.₅ from interface 1, strained Si₀.₅Ge₀.₅(001) under SiO₂ (started beside Si64), from the valence edge of Si₀.₅Ge₀.₅"], "about": "Plane-wave PAW DFT, with waves that fade out about a cutoff of 510 eV and end at 561, the one k-point (¼, ¼, ¼) and 0.01 eV of Gaussian smearing. The meta-GGA r²SCAN and the screened hybrid HSE06 each relaxed all the atoms, at a fixed lattice. Each cell is a periodic stack of 200 to 350 atoms or so, and a charge's images are corrected for in a model of layered dielectrics. Each charge has the lowest form that a search found near that site with the charge kept at the defect. Where a level lies outside the stack's gap, one of its charges is only metastable, and may lie several eV over a form that gives its carrier to the bands. A layer's band edges are calculated apart, in the same functional on a k-mesh, and lined up by the potential at its inner atoms. They are the bulk material's, and lack a thin layer's confinement, though a monolayer's are those of the lone sheet. A crystal's have r²SCAN's shift from spin–orbit coupling, which nothing else has, and a glass's lie in the tails of its bands. Against 10 measured levels of dangling bonds at Si and SiC under SiO₂, HSE06 was 0.58 eV off on average (28% of the gap). That failed our check, as it did no better between like cases than predicting no change. On Si its +1/0 levels were on average 0.31 eV too low (28%), and its 0/−1 levels 0.13 eV too high (12%). On SiC those of a C adatom over a second-layer C, which may not be the measured centre, were 2.01 eV too high (62%). Against 46 measured levels of main-group defects in bulk crystals, placed in the middle of such stacks' channels, HSE06 gave a value for 43, and was 0.13 eV off on average (7% of the gap). That missed our marks, but beat predicting no change between like cases. Against 24 measured levels of transition metals placed likewise, HSE06 was 0.18 eV off on average (13% of the gap). That passed our check. Against 9 measured levels in insulators, which are less surely assigned, HSE06 gave a value for 7, and was 0.54 eV off on average (8% of the insulator's calculated gap), mostly too low. That missed our marks, but beat predicting no change between like cases. Against 36 measured valence offsets at insulators, HSE06 was 0.73 eV off on average (36% of their size), mostly too low. That missed our marks, but beat predicting no change between like cases. HSE06's isotropic hyperfine couplings were a median of 22% from 9 measured ones. That missed our marks, but beat predicting no change between like cases. On SiO₂ on strained Si₀.₅Ge₀.₅(001): The disorder of so small a cell leaves a built-in field of about 0.5 V/nm in the film, in HSE06, which shifts its levels with depth."}], "members": [{"member": "0%: interstitial H, 8.9 Å into the Si from interface 2, Si(001) under SiO₂ (started beside Si64), from the valence edge of Si", "HSE06": 2.4, "HISS": 2.79, "r²SCAN": 2.15}, {"member": "25%: interstitial H, 8.9 Å into the Si₀.₇₅Ge₀.₂₅ from interface 2, strained Si₀.₇₅Ge₀.₂₅(001) under SiO₂ (started beside Si64), from the valence edge of Si₀.₇₅Ge₀.₂₅", "note": "In charge +1 and 0 the atoms ended in different forms in HSE06 and r²SCAN, so part of their difference is one of structure.", "HSE06": 2.02, "HISS": 2.38, "r²SCAN": 1.78}, {"member": "50%: interstitial H, 7.9 Å into the Si₀.₅Ge₀.₅ from interface 1, strained Si₀.₅Ge₀.₅(001) under SiO₂ (started beside Si64), from the valence edge of Si₀.₅Ge₀.₅", "note": "In charge +1 the atoms ended in different forms in HSE06 and r²SCAN, so part of their difference is one of structure.", "HSE06": 1.8, "HISS": 2.14, "r²SCAN": 1.57}], "agreement": {"margin": 0.05, "all methods": {"on_each_member's_sign": {"agree": 3, "disagree": 0}, "on_each_pair's_order": {"agree": 3, "disagree": 0}}, "HISS against HSE06": {"on_each_member's_sign": {"agree": 3, "disagree": 0}, "on_each_pair's_order": {"agree": 3, "disagree": 0}, "mean_difference": 0.363, "mean_absolute_difference_as_percent_of_the_mean_size": 17.5, "mean_absolute_difference_in_changes_between_members_as_percent_of_their_mean_size": 8.3}, "r²SCAN against HSE06": {"on_each_member's_sign": {"agree": 3, "disagree": 0}, "on_each_pair's_order": {"agree": 3, "disagree": 0}, "mean_difference": -0.24, "mean_absolute_difference_as_percent_of_the_mean_size": 11.6, "mean_absolute_difference_in_changes_between_members_as_percent_of_their_mean_size": 3.3}}}, {"quantity": "the level +1/0, in eV over the valence edge that each member names", "methods_and_checks": [{"for": ["0%: interstitial H, in charge +1, 8.3 Å into the Si from interface 1, Si(001) under SiO₂; in charge 0, 8.3 Å into the Si from interface 1, Si(001) under SiO₂ (started beside Si64), from the valence edge of Si"], "about": "Plane-wave PAW DFT, with waves that fade out about a cutoff of 510 eV and end at 561, the one k-point (¼, ¼, ¼) and 0.01 eV of Gaussian smearing. The meta-GGA r²SCAN and the screened hybrid HSE06 each relaxed all the atoms, at a fixed lattice. Each cell is a periodic stack of 200 to 350 atoms or so, and a charge's images are corrected for in a model of layered dielectrics. Each charge has the lowest form that a search found near that site with the charge kept at the defect. Where a level lies outside the stack's gap, one of its charges is only metastable, and may lie several eV over a form that gives its carrier to the bands. A layer's band edges are calculated apart, in the same functional on a k-mesh, and lined up by the potential at its inner atoms. They are the bulk material's, and lack a thin layer's confinement, though a monolayer's are those of the lone sheet. A crystal's have r²SCAN's shift from spin–orbit coupling, which nothing else has, and a glass's lie in the tails of its bands. Against 10 measured levels of dangling bonds at Si and SiC under SiO₂, HSE06 was 0.58 eV off on average (28% of the gap). That failed our check, as it did no better between like cases than predicting no change. On Si its +1/0 levels were on average 0.31 eV too low (28%), and its 0/−1 levels 0.13 eV too high (12%). On SiC those of a C adatom over a second-layer C, which may not be the measured centre, were 2.01 eV too high (62%). Against 46 measured levels of main-group defects in bulk crystals, placed in the middle of such stacks' channels, HSE06 gave a value for 43, and was 0.13 eV off on average (7% of the gap). That missed our marks, but beat predicting no change between like cases. Against 24 measured levels of transition metals placed likewise, HSE06 was 0.18 eV off on average (13% of the gap). That passed our check. Against 9 measured levels in insulators, which are less surely assigned, HSE06 gave a value for 7, and was 0.54 eV off on average (8% of the insulator's calculated gap), mostly too low. That missed our marks, but beat predicting no change between like cases. Against 36 measured valence offsets at insulators, HSE06 was 0.73 eV off on average (36% of their size), mostly too low. That missed our marks, but beat predicting no change between like cases. HSE06's isotropic hyperfine couplings were a median of 22% from 9 measured ones. That missed our marks, but beat predicting no change between like cases. On SiO₂ on Si(001) (model 3): The disorder of so small a cell leaves a built-in field of about 0.5 V/nm in the film, in HSE06, which shifts its levels with depth."}, {"for": ["25%: interstitial H, in charge +1, 8.1 Å into the Si₀.₇₅Ge₀.₂₅ from interface 1, strained Si₀.₇₅Ge₀.₂₅(001) under SiO₂; in charge 0, 8.3 Å into the Si₀.₇₅Ge₀.₂₅ from interface 1, strained Si₀.₇₅Ge₀.₂₅(001) under SiO₂ (started beside Si64), from the valence edge of Si₀.₇₅Ge₀.₂₅"], "about": "Plane-wave PAW DFT, with waves that fade out about a cutoff of 510 eV and end at 561, the one k-point (¼, ¼, ¼) and 0.01 eV of Gaussian smearing. The meta-GGA r²SCAN and the screened hybrid HSE06 each relaxed all the atoms, at a fixed lattice. Each cell is a periodic stack of 200 to 350 atoms or so, and a charge's images are corrected for in a model of layered dielectrics. Each charge has the lowest form that a search found near that site with the charge kept at the defect. Where a level lies outside the stack's gap, one of its charges is only metastable, and may lie several eV over a form that gives its carrier to the bands. A layer's band edges are calculated apart, in the same functional on a k-mesh, and lined up by the potential at its inner atoms. They are the bulk material's, and lack a thin layer's confinement, though a monolayer's are those of the lone sheet. A crystal's have r²SCAN's shift from spin–orbit coupling, which nothing else has, and a glass's lie in the tails of its bands. Against 10 measured levels of dangling bonds at Si and SiC under SiO₂, HSE06 was 0.58 eV off on average (28% of the gap). That failed our check, as it did no better between like cases than predicting no change. On Si its +1/0 levels were on average 0.31 eV too low (28%), and its 0/−1 levels 0.13 eV too high (12%). On SiC those of a C adatom over a second-layer C, which may not be the measured centre, were 2.01 eV too high (62%). Against 46 measured levels of main-group defects in bulk crystals, placed in the middle of such stacks' channels, HSE06 gave a value for 43, and was 0.13 eV off on average (7% of the gap). That missed our marks, but beat predicting no change between like cases. Against 24 measured levels of transition metals placed likewise, HSE06 was 0.18 eV off on average (13% of the gap). That passed our check. Against 9 measured levels in insulators, which are less surely assigned, HSE06 gave a value for 7, and was 0.54 eV off on average (8% of the insulator's calculated gap), mostly too low. That missed our marks, but beat predicting no change between like cases. Against 36 measured valence offsets at insulators, HSE06 was 0.73 eV off on average (36% of their size), mostly too low. That missed our marks, but beat predicting no change between like cases. HSE06's isotropic hyperfine couplings were a median of 22% from 9 measured ones. That missed our marks, but beat predicting no change between like cases. On SiO₂ on strained Si₀.₇₅Ge₀.₂₅(001): The disorder of so small a cell leaves a built-in field of about 0.5 V/nm in the film, in HSE06, which shifts its levels with depth. The alloy's order has two planes of pure Si and two of half Ge in turn, which a trend with depth will follow. The three planes beside interface 2 have no Ge."}, {"for": ["50%: interstitial H, in charge +1, 8.3 Å into the Si₀.₅Ge₀.₅ from interface 1, strained Si₀.₅Ge₀.₅(001) under SiO₂; in charge 0, 8.4 Å into the Si₀.₅Ge₀.₅ from interface 1, strained Si₀.₅Ge₀.₅(001) under SiO₂ (started beside Si64), from the valence edge of Si₀.₅Ge₀.₅"], "about": "Plane-wave PAW DFT, with waves that fade out about a cutoff of 510 eV and end at 561, the one k-point (¼, ¼, ¼) and 0.01 eV of Gaussian smearing. The meta-GGA r²SCAN and the screened hybrid HSE06 each relaxed all the atoms, at a fixed lattice. Each cell is a periodic stack of 200 to 350 atoms or so, and a charge's images are corrected for in a model of layered dielectrics. Each charge has the lowest form that a search found near that site with the charge kept at the defect. Where a level lies outside the stack's gap, one of its charges is only metastable, and may lie several eV over a form that gives its carrier to the bands. A layer's band edges are calculated apart, in the same functional on a k-mesh, and lined up by the potential at its inner atoms. They are the bulk material's, and lack a thin layer's confinement, though a monolayer's are those of the lone sheet. A crystal's have r²SCAN's shift from spin–orbit coupling, which nothing else has, and a glass's lie in the tails of its bands. Against 10 measured levels of dangling bonds at Si and SiC under SiO₂, HSE06 was 0.58 eV off on average (28% of the gap). That failed our check, as it did no better between like cases than predicting no change. On Si its +1/0 levels were on average 0.31 eV too low (28%), and its 0/−1 levels 0.13 eV too high (12%). On SiC those of a C adatom over a second-layer C, which may not be the measured centre, were 2.01 eV too high (62%). Against 46 measured levels of main-group defects in bulk crystals, placed in the middle of such stacks' channels, HSE06 gave a value for 43, and was 0.13 eV off on average (7% of the gap). That missed our marks, but beat predicting no change between like cases. Against 24 measured levels of transition metals placed likewise, HSE06 was 0.18 eV off on average (13% of the gap). That passed our check. Against 9 measured levels in insulators, which are less surely assigned, HSE06 gave a value for 7, and was 0.54 eV off on average (8% of the insulator's calculated gap), mostly too low. That missed our marks, but beat predicting no change between like cases. Against 36 measured valence offsets at insulators, HSE06 was 0.73 eV off on average (36% of their size), mostly too low. That missed our marks, but beat predicting no change between like cases. HSE06's isotropic hyperfine couplings were a median of 22% from 9 measured ones. That missed our marks, but beat predicting no change between like cases. On SiO₂ on strained Si₀.₅Ge₀.₅(001): The disorder of so small a cell leaves a built-in field of about 0.5 V/nm in the film, in HSE06, which shifts its levels with depth."}], "members": [{"member": "0%: interstitial H, in charge +1, 8.3 Å into the Si from interface 1, Si(001) under SiO₂; in charge 0, 8.3 Å into the Si from interface 1, Si(001) under SiO₂ (started beside Si64), from the valence edge of Si", "note": "In HSE06 these two charges are never the lowest together.", "HSE06": 0.86, "HISS": 1.13, "TASK": 0.65, "r²SCAN": 0.57}, {"member": "25%: interstitial H, in charge +1, 8.1 Å into the Si₀.₇₅Ge₀.₂₅ from interface 1, strained Si₀.₇₅Ge₀.₂₅(001) under SiO₂; in charge 0, 8.3 Å into the Si₀.₇₅Ge₀.₂₅ from interface 1, strained Si₀.₇₅Ge₀.₂₅(001) under SiO₂ (started beside Si64), from the valence edge of Si₀.₇₅Ge₀.₂₅", "note": "In HSE06 these two charges are never the lowest together. In charge +1 and 0 the atoms ended in different forms in HSE06 and r²SCAN, so part of their difference is one of structure.", "HISS": 0.9}, {"member": "50%: interstitial H, in charge +1, 8.3 Å into the Si₀.₅Ge₀.₅ from interface 1, strained Si₀.₅Ge₀.₅(001) under SiO₂; in charge 0, 8.4 Å into the Si₀.₅Ge₀.₅ from interface 1, strained Si₀.₅Ge₀.₅(001) under SiO₂ (started beside Si64), from the valence edge of Si₀.₅Ge₀.₅", "note": "In HSE06 these two charges are never the lowest together. In charge +1 the atoms ended in different forms in HSE06 and r²SCAN, so part of their difference is one of structure.", "HSE06": 0.52, "TASK": 0.34, "r²SCAN": 0.25}]}, {"quantity": "the level +1/−1, in eV over the valence edge that each member names", "methods_and_checks": [{"for": ["0%: interstitial H, in charge +1, 8.3 Å into the Si from interface 1, Si(001) under SiO₂; in charge −1, 8.9 Å into the Si from interface 2, Si(001) under SiO₂ (started beside Si64), from the valence edge of Si"], "about": "Plane-wave PAW DFT, with waves that fade out about a cutoff of 510 eV and end at 561, the one k-point (¼, ¼, ¼) and 0.01 eV of Gaussian smearing. The meta-GGA r²SCAN and the screened hybrid HSE06 each relaxed all the atoms, at a fixed lattice. Each cell is a periodic stack of 200 to 350 atoms or so, and a charge's images are corrected for in a model of layered dielectrics. Each charge has the lowest form that a search found near that site with the charge kept at the defect. Where a level lies outside the stack's gap, one of its charges is only metastable, and may lie several eV over a form that gives its carrier to the bands. A layer's band edges are calculated apart, in the same functional on a k-mesh, and lined up by the potential at its inner atoms. They are the bulk material's, and lack a thin layer's confinement, though a monolayer's are those of the lone sheet. A crystal's have r²SCAN's shift from spin–orbit coupling, which nothing else has, and a glass's lie in the tails of its bands. Against 10 measured levels of dangling bonds at Si and SiC under SiO₂, HSE06 was 0.58 eV off on average (28% of the gap). That failed our check, as it did no better between like cases than predicting no change. On Si its +1/0 levels were on average 0.31 eV too low (28%), and its 0/−1 levels 0.13 eV too high (12%). On SiC those of a C adatom over a second-layer C, which may not be the measured centre, were 2.01 eV too high (62%). Against 46 measured levels of main-group defects in bulk crystals, placed in the middle of such stacks' channels, HSE06 gave a value for 43, and was 0.13 eV off on average (7% of the gap). That missed our marks, but beat predicting no change between like cases. Against 24 measured levels of transition metals placed likewise, HSE06 was 0.18 eV off on average (13% of the gap). That passed our check. Against 9 measured levels in insulators, which are less surely assigned, HSE06 gave a value for 7, and was 0.54 eV off on average (8% of the insulator's calculated gap), mostly too low. That missed our marks, but beat predicting no change between like cases. Against 36 measured valence offsets at insulators, HSE06 was 0.73 eV off on average (36% of their size), mostly too low. That missed our marks, but beat predicting no change between like cases. HSE06's isotropic hyperfine couplings were a median of 22% from 9 measured ones. That missed our marks, but beat predicting no change between like cases. On SiO₂ on Si(001) (model 3): The disorder of so small a cell leaves a built-in field of about 0.5 V/nm in the film, in HSE06, which shifts its levels with depth."}, {"for": ["25%: interstitial H, in charge +1, 8.1 Å into the Si₀.₇₅Ge₀.₂₅ from interface 1, strained Si₀.₇₅Ge₀.₂₅(001) under SiO₂; in charge −1, 8.9 Å into the Si₀.₇₅Ge₀.₂₅ from interface 2, strained Si₀.₇₅Ge₀.₂₅(001) under SiO₂ (started beside Si64), from the valence edge of Si₀.₇₅Ge₀.₂₅"], "about": "Plane-wave PAW DFT, with waves that fade out about a cutoff of 510 eV and end at 561, the one k-point (¼, ¼, ¼) and 0.01 eV of Gaussian smearing. The meta-GGA r²SCAN and the screened hybrid HSE06 each relaxed all the atoms, at a fixed lattice. Each cell is a periodic stack of 200 to 350 atoms or so, and a charge's images are corrected for in a model of layered dielectrics. Each charge has the lowest form that a search found near that site with the charge kept at the defect. Where a level lies outside the stack's gap, one of its charges is only metastable, and may lie several eV over a form that gives its carrier to the bands. A layer's band edges are calculated apart, in the same functional on a k-mesh, and lined up by the potential at its inner atoms. They are the bulk material's, and lack a thin layer's confinement, though a monolayer's are those of the lone sheet. A crystal's have r²SCAN's shift from spin–orbit coupling, which nothing else has, and a glass's lie in the tails of its bands. Against 10 measured levels of dangling bonds at Si and SiC under SiO₂, HSE06 was 0.58 eV off on average (28% of the gap). That failed our check, as it did no better between like cases than predicting no change. On Si its +1/0 levels were on average 0.31 eV too low (28%), and its 0/−1 levels 0.13 eV too high (12%). On SiC those of a C adatom over a second-layer C, which may not be the measured centre, were 2.01 eV too high (62%). Against 46 measured levels of main-group defects in bulk crystals, placed in the middle of such stacks' channels, HSE06 gave a value for 43, and was 0.13 eV off on average (7% of the gap). That missed our marks, but beat predicting no change between like cases. Against 24 measured levels of transition metals placed likewise, HSE06 was 0.18 eV off on average (13% of the gap). That passed our check. Against 9 measured levels in insulators, which are less surely assigned, HSE06 gave a value for 7, and was 0.54 eV off on average (8% of the insulator's calculated gap), mostly too low. That missed our marks, but beat predicting no change between like cases. Against 36 measured valence offsets at insulators, HSE06 was 0.73 eV off on average (36% of their size), mostly too low. That missed our marks, but beat predicting no change between like cases. HSE06's isotropic hyperfine couplings were a median of 22% from 9 measured ones. That missed our marks, but beat predicting no change between like cases. On SiO₂ on strained Si₀.₇₅Ge₀.₂₅(001): The disorder of so small a cell leaves a built-in field of about 0.5 V/nm in the film, in HSE06, which shifts its levels with depth. The alloy's order has two planes of pure Si and two of half Ge in turn, which a trend with depth will follow. The three planes beside interface 2 have no Ge."}, {"for": ["50%: interstitial H, in charge +1, 8.3 Å into the Si₀.₅Ge₀.₅ from interface 1, strained Si₀.₅Ge₀.₅(001) under SiO₂; in charge −1, 7.9 Å into the Si₀.₅Ge₀.₅ from interface 1, strained Si₀.₅Ge₀.₅(001) under SiO₂ (started beside Si64), from the valence edge of Si₀.₅Ge₀.₅"], "about": "Plane-wave PAW DFT, with waves that fade out about a cutoff of 510 eV and end at 561, the one k-point (¼, ¼, ¼) and 0.01 eV of Gaussian smearing. The meta-GGA r²SCAN and the screened hybrid HSE06 each relaxed all the atoms, at a fixed lattice. Each cell is a periodic stack of 200 to 350 atoms or so, and a charge's images are corrected for in a model of layered dielectrics. Each charge has the lowest form that a search found near that site with the charge kept at the defect. Where a level lies outside the stack's gap, one of its charges is only metastable, and may lie several eV over a form that gives its carrier to the bands. A layer's band edges are calculated apart, in the same functional on a k-mesh, and lined up by the potential at its inner atoms. They are the bulk material's, and lack a thin layer's confinement, though a monolayer's are those of the lone sheet. A crystal's have r²SCAN's shift from spin–orbit coupling, which nothing else has, and a glass's lie in the tails of its bands. Against 10 measured levels of dangling bonds at Si and SiC under SiO₂, HSE06 was 0.58 eV off on average (28% of the gap). That failed our check, as it did no better between like cases than predicting no change. On Si its +1/0 levels were on average 0.31 eV too low (28%), and its 0/−1 levels 0.13 eV too high (12%). On SiC those of a C adatom over a second-layer C, which may not be the measured centre, were 2.01 eV too high (62%). Against 46 measured levels of main-group defects in bulk crystals, placed in the middle of such stacks' channels, HSE06 gave a value for 43, and was 0.13 eV off on average (7% of the gap). That missed our marks, but beat predicting no change between like cases. Against 24 measured levels of transition metals placed likewise, HSE06 was 0.18 eV off on average (13% of the gap). That passed our check. Against 9 measured levels in insulators, which are less surely assigned, HSE06 gave a value for 7, and was 0.54 eV off on average (8% of the insulator's calculated gap), mostly too low. That missed our marks, but beat predicting no change between like cases. Against 36 measured valence offsets at insulators, HSE06 was 0.73 eV off on average (36% of their size), mostly too low. That missed our marks, but beat predicting no change between like cases. HSE06's isotropic hyperfine couplings were a median of 22% from 9 measured ones. That missed our marks, but beat predicting no change between like cases. On SiO₂ on strained Si₀.₅Ge₀.₅(001): The disorder of so small a cell leaves a built-in field of about 0.5 V/nm in the film, in HSE06, which shifts its levels with depth."}], "members": [{"member": "0%: interstitial H, in charge +1, 8.3 Å into the Si from interface 1, Si(001) under SiO₂; in charge −1, 8.9 Å into the Si from interface 2, Si(001) under SiO₂ (started beside Si64), from the valence edge of Si", "HSE06": 0.76, "HISS": 1.04, "TASK": 0.61, "r²SCAN": 0.54}, {"member": "25%: interstitial H, in charge +1, 8.1 Å into the Si₀.₇₅Ge₀.₂₅ from interface 1, strained Si₀.₇₅Ge₀.₂₅(001) under SiO₂; in charge −1, 8.9 Å into the Si₀.₇₅Ge₀.₂₅ from interface 2, strained Si₀.₇₅Ge₀.₂₅(001) under SiO₂ (started beside Si64), from the valence edge of Si₀.₇₅Ge₀.₂₅", "note": "In charge +1 and 0 the atoms ended in different forms in HSE06 and r²SCAN, so part of their difference is one of structure.", "HSE06": 0.46, "HISS": 0.71, "TASK": 0.32, "r²SCAN": 0.25}, {"member": "50%: interstitial H, in charge +1, 8.3 Å into the Si₀.₅Ge₀.₅ from interface 1, strained Si₀.₅Ge₀.₅(001) under SiO₂; in charge −1, 7.9 Å into the Si₀.₅Ge₀.₅ from interface 1, strained Si₀.₅Ge₀.₅(001) under SiO₂ (started beside Si64), from the valence edge of Si₀.₅Ge₀.₅", "note": "In charge +1 the atoms ended in different forms in HSE06 and r²SCAN, so part of their difference is one of structure.", "HSE06": 0.23, "TASK": 0.12, "r²SCAN": 0.04}]}, {"quantity": "the level 0/−1, in eV over the valence edge that each member names", "methods_and_checks": [{"for": ["0%: interstitial H, in charge 0, 8.3 Å into the Si from interface 1, Si(001) under SiO₂; in charge −1, 8.9 Å into the Si from interface 2, Si(001) under SiO₂ (started beside Si64), from the valence edge of Si"], "about": "Plane-wave PAW DFT, with waves that fade out about a cutoff of 510 eV and end at 561, the one k-point (¼, ¼, ¼) and 0.01 eV of Gaussian smearing. The meta-GGA r²SCAN and the screened hybrid HSE06 each relaxed all the atoms, at a fixed lattice. Each cell is a periodic stack of 200 to 350 atoms or so, and a charge's images are corrected for in a model of layered dielectrics. Each charge has the lowest form that a search found near that site with the charge kept at the defect. Where a level lies outside the stack's gap, one of its charges is only metastable, and may lie several eV over a form that gives its carrier to the bands. A layer's band edges are calculated apart, in the same functional on a k-mesh, and lined up by the potential at its inner atoms. They are the bulk material's, and lack a thin layer's confinement, though a monolayer's are those of the lone sheet. A crystal's have r²SCAN's shift from spin–orbit coupling, which nothing else has, and a glass's lie in the tails of its bands. Against 10 measured levels of dangling bonds at Si and SiC under SiO₂, HSE06 was 0.58 eV off on average (28% of the gap). That failed our check, as it did no better between like cases than predicting no change. On Si its +1/0 levels were on average 0.31 eV too low (28%), and its 0/−1 levels 0.13 eV too high (12%). On SiC those of a C adatom over a second-layer C, which may not be the measured centre, were 2.01 eV too high (62%). Against 46 measured levels of main-group defects in bulk crystals, placed in the middle of such stacks' channels, HSE06 gave a value for 43, and was 0.13 eV off on average (7% of the gap). That missed our marks, but beat predicting no change between like cases. Against 24 measured levels of transition metals placed likewise, HSE06 was 0.18 eV off on average (13% of the gap). That passed our check. Against 9 measured levels in insulators, which are less surely assigned, HSE06 gave a value for 7, and was 0.54 eV off on average (8% of the insulator's calculated gap), mostly too low. That missed our marks, but beat predicting no change between like cases. Against 36 measured valence offsets at insulators, HSE06 was 0.73 eV off on average (36% of their size), mostly too low. That missed our marks, but beat predicting no change between like cases. HSE06's isotropic hyperfine couplings were a median of 22% from 9 measured ones. That missed our marks, but beat predicting no change between like cases. On SiO₂ on Si(001) (model 3): The disorder of so small a cell leaves a built-in field of about 0.5 V/nm in the film, in HSE06, which shifts its levels with depth."}, {"for": ["25%: interstitial H, in charge 0, 8.3 Å into the Si₀.₇₅Ge₀.₂₅ from interface 1, strained Si₀.₇₅Ge₀.₂₅(001) under SiO₂; in charge −1, 8.9 Å into the Si₀.₇₅Ge₀.₂₅ from interface 2, strained Si₀.₇₅Ge₀.₂₅(001) under SiO₂ (started beside Si64), from the valence edge of Si₀.₇₅Ge₀.₂₅"], "about": "Plane-wave PAW DFT, with waves that fade out about a cutoff of 510 eV and end at 561, the one k-point (¼, ¼, ¼) and 0.01 eV of Gaussian smearing. The meta-GGA r²SCAN and the screened hybrid HSE06 each relaxed all the atoms, at a fixed lattice. Each cell is a periodic stack of 200 to 350 atoms or so, and a charge's images are corrected for in a model of layered dielectrics. Each charge has the lowest form that a search found near that site with the charge kept at the defect. Where a level lies outside the stack's gap, one of its charges is only metastable, and may lie several eV over a form that gives its carrier to the bands. A layer's band edges are calculated apart, in the same functional on a k-mesh, and lined up by the potential at its inner atoms. They are the bulk material's, and lack a thin layer's confinement, though a monolayer's are those of the lone sheet. A crystal's have r²SCAN's shift from spin–orbit coupling, which nothing else has, and a glass's lie in the tails of its bands. Against 10 measured levels of dangling bonds at Si and SiC under SiO₂, HSE06 was 0.58 eV off on average (28% of the gap). That failed our check, as it did no better between like cases than predicting no change. On Si its +1/0 levels were on average 0.31 eV too low (28%), and its 0/−1 levels 0.13 eV too high (12%). On SiC those of a C adatom over a second-layer C, which may not be the measured centre, were 2.01 eV too high (62%). Against 46 measured levels of main-group defects in bulk crystals, placed in the middle of such stacks' channels, HSE06 gave a value for 43, and was 0.13 eV off on average (7% of the gap). That missed our marks, but beat predicting no change between like cases. Against 24 measured levels of transition metals placed likewise, HSE06 was 0.18 eV off on average (13% of the gap). That passed our check. Against 9 measured levels in insulators, which are less surely assigned, HSE06 gave a value for 7, and was 0.54 eV off on average (8% of the insulator's calculated gap), mostly too low. That missed our marks, but beat predicting no change between like cases. Against 36 measured valence offsets at insulators, HSE06 was 0.73 eV off on average (36% of their size), mostly too low. That missed our marks, but beat predicting no change between like cases. HSE06's isotropic hyperfine couplings were a median of 22% from 9 measured ones. That missed our marks, but beat predicting no change between like cases. On SiO₂ on strained Si₀.₇₅Ge₀.₂₅(001): The disorder of so small a cell leaves a built-in field of about 0.5 V/nm in the film, in HSE06, which shifts its levels with depth. The alloy's order has two planes of pure Si and two of half Ge in turn, which a trend with depth will follow. The three planes beside interface 2 have no Ge."}, {"for": ["50%: interstitial H, in charge 0, 8.4 Å into the Si₀.₅Ge₀.₅ from interface 1, strained Si₀.₅Ge₀.₅(001) under SiO₂; in charge −1, 7.9 Å into the Si₀.₅Ge₀.₅ from interface 1, strained Si₀.₅Ge₀.₅(001) under SiO₂ (started beside Si64), from the valence edge of Si₀.₅Ge₀.₅"], "about": "Plane-wave PAW DFT, with waves that fade out about a cutoff of 510 eV and end at 561, the one k-point (¼, ¼, ¼) and 0.01 eV of Gaussian smearing. The meta-GGA r²SCAN and the screened hybrid HSE06 each relaxed all the atoms, at a fixed lattice. Each cell is a periodic stack of 200 to 350 atoms or so, and a charge's images are corrected for in a model of layered dielectrics. Each charge has the lowest form that a search found near that site with the charge kept at the defect. Where a level lies outside the stack's gap, one of its charges is only metastable, and may lie several eV over a form that gives its carrier to the bands. A layer's band edges are calculated apart, in the same functional on a k-mesh, and lined up by the potential at its inner atoms. They are the bulk material's, and lack a thin layer's confinement, though a monolayer's are those of the lone sheet. A crystal's have r²SCAN's shift from spin–orbit coupling, which nothing else has, and a glass's lie in the tails of its bands. Against 10 measured levels of dangling bonds at Si and SiC under SiO₂, HSE06 was 0.58 eV off on average (28% of the gap). That failed our check, as it did no better between like cases than predicting no change. On Si its +1/0 levels were on average 0.31 eV too low (28%), and its 0/−1 levels 0.13 eV too high (12%). On SiC those of a C adatom over a second-layer C, which may not be the measured centre, were 2.01 eV too high (62%). Against 46 measured levels of main-group defects in bulk crystals, placed in the middle of such stacks' channels, HSE06 gave a value for 43, and was 0.13 eV off on average (7% of the gap). That missed our marks, but beat predicting no change between like cases. Against 24 measured levels of transition metals placed likewise, HSE06 was 0.18 eV off on average (13% of the gap). That passed our check. Against 9 measured levels in insulators, which are less surely assigned, HSE06 gave a value for 7, and was 0.54 eV off on average (8% of the insulator's calculated gap), mostly too low. That missed our marks, but beat predicting no change between like cases. Against 36 measured valence offsets at insulators, HSE06 was 0.73 eV off on average (36% of their size), mostly too low. That missed our marks, but beat predicting no change between like cases. HSE06's isotropic hyperfine couplings were a median of 22% from 9 measured ones. That missed our marks, but beat predicting no change between like cases. On SiO₂ on strained Si₀.₅Ge₀.₅(001): The disorder of so small a cell leaves a built-in field of about 0.5 V/nm in the film, in HSE06, which shifts its levels with depth."}], "members": [{"member": "0%: interstitial H, in charge 0, 8.3 Å into the Si from interface 1, Si(001) under SiO₂; in charge −1, 8.9 Å into the Si from interface 2, Si(001) under SiO₂ (started beside Si64), from the valence edge of Si", "note": "In HSE06 these two charges are never the lowest together.", "HSE06": 0.65, "HISS": 0.95, "TASK": 0.56, "r²SCAN": 0.52}, {"member": "25%: interstitial H, in charge 0, 8.3 Å into the Si₀.₇₅Ge₀.₂₅ from interface 1, strained Si₀.₇₅Ge₀.₂₅(001) under SiO₂; in charge −1, 8.9 Å into the Si₀.₇₅Ge₀.₂₅ from interface 2, strained Si₀.₇₅Ge₀.₂₅(001) under SiO₂ (started beside Si64), from the valence edge of Si₀.₇₅Ge₀.₂₅", "note": "In HSE06 these two charges are never the lowest together. In charge +1 and 0 the atoms ended in different forms in HSE06 and r²SCAN, so part of their difference is one of structure.", "HSE06": 0.25, "HISS": 0.52, "TASK": 0.17, "r²SCAN": 0.04}, {"member": "50%: interstitial H, in charge 0, 8.4 Å into the Si₀.₅Ge₀.₅ from interface 1, strained Si₀.₅Ge₀.₅(001) under SiO₂; in charge −1, 7.9 Å into the Si₀.₅Ge₀.₅ from interface 1, strained Si₀.₅Ge₀.₅(001) under SiO₂ (started beside Si64), from the valence edge of Si₀.₅Ge₀.₅", "note": "In HSE06 these two charges are never the lowest together. In charge +1 the atoms ended in different forms in HSE06 and r²SCAN, so part of their difference is one of structure.", "HSE06": -0.05, "HISS": 0.2, "TASK": -0.11, "r²SCAN": -0.17}], "agreement": {"margin": 0.05, "HISS against HSE06": {"on_each_member's_sign": {"agree": 2, "disagree": 0, "too_close_to_tell": 1}, "on_each_pair's_order": {"agree": 3, "disagree": 0}, "mean_difference": 0.273, "mean_absolute_difference_as_percent_of_the_mean_size": 86.3, "mean_absolute_difference_in_changes_between_members_as_percent_of_their_mean_size": 7.1}, "TASK against HSE06": {"on_each_member's_sign": {"agree": 2, "disagree": 0, "too_close_to_tell": 1}, "on_each_pair's_order": {"agree": 3, "disagree": 0}, "mean_difference": -0.0767, "mean_absolute_difference_as_percent_of_the_mean_size": 24.2, "mean_absolute_difference_in_changes_between_members_as_percent_of_their_mean_size": 4.3}, "r²SCAN against HSE06": {"on_each_member's_sign": {"agree": 1, "disagree": 0, "too_close_to_tell": 2}, "on_each_pair's_order": {"agree": 3, "disagree": 0}, "mean_difference": -0.153, "mean_absolute_difference_as_percent_of_the_mean_size": 48.4, "mean_absolute_difference_in_changes_between_members_as_percent_of_their_mean_size": 12.9}}}]}